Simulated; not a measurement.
{"formula": "Mg2SnBi", "space_group": "P4/mmm", "property": "relaxed structure and formation energy", "method": {"name": "r²SCAN+rVV10", "program": "our DFT code"}, "notes": ["A learned potential took the relaxation's first steps, and DFT finished it. No distortion of lower symmetry was looked for, except any that an order of spins or orbitals brings, so the crystal may be unstable against one.", "The values with spin–orbit coupling rest on a further run, with no atom moved. All the others leave it out. In our tests on six compounds, our DFT code and VASP differed by 0.01 eV per atom on average in the coupling's effect on the formation energy.", "The hull is built from a list of measured and predicted phases of these elements, in the same method. Most of those were relaxed by a learned potential and then loosely by DFT, which in a few left the potential's cell as it was.", "Without spin–orbit coupling, which lowers free atoms of Tl, Pb, Bi and Po, the cohesive energy is too high.", "The states at the Fermi level are averaged over about 0.1 eV.", "The formation energy is relative to hcp Mg, grey Sn and rhombohedral Bi.", "Our list of phases has no other structure of this formula, so none was compared."], "structure": {"cell": {"a": 4.868, "c": 4.175}, "sites": [["Mg", "2e", 0, 0.5, 0.5], ["Sn", "1a", 0, 0, 0], ["Bi", "1c", 0.5, 0.5, 0]], "relaxed_in": "r²SCAN+rVV10", "before_relaxation": {"source": "a calculated one from the Alexandria database", "space_group": "P4/mmm", "cell": {"a": 4.897, "c": 4.285}, "sites": [["Mg", "2e", 0, 0.5, 0.5], ["Sn", "1a", 0, 0, 0], ["Bi", "1c", 0.5, 0.5, 0]]}}, "values": {"formation_energy_eV_per_atom": -0.082, "energy_above_hull_meV_per_atom": 161, "cohesive_energy_eV_per_atom": 2.49, "band_gap_eV": 0.0, "states_at_fermi_level_per_eV_per_atom": 0.4, "unenhanced_sommerfeld_coefficient_mJ_per_K2_per_mol_of_atoms": 0.93, "density_g_per_cm3": 6.31, "volume_Å3_per_atom": 24.74, "magnetic_order": "none", "formation_energy_with_spin_orbit_eV_per_atom": -0.067, "band_gap_with_spin_orbit_eV": 0.0, "states_at_fermi_level_with_spin_orbit_per_eV_per_atom": 0.4, "dimensions_of_bonding": 3, "is_polar": false, "nearest_neighbours_Å": {"Mg–Bi": 3.21, "Mg–Sn": 3.21}, "neighbours": {"Mg": "4 Sn at 3.21 Å, 4 Bi at 3.21 Å and 4 Mg at 3.44 Å", "Sn": "8 Mg at 3.21 Å and 4 Bi at 3.44 Å [cuboctahedron]", "Bi": "8 Mg at 3.21 Å and 4 Sn at 3.44 Å [cuboctahedron]"}, "lowest_mixture_of_other_formulas": [{"formula": "Mg3Bi2", "space_group": "P-3m1", "share_of_atoms": 0.625, "formation_energy_eV_per_atom": -0.31, "structure_is_from": "the Materials Project"}, {"formula": "Mg2Sn", "space_group": "Fm-3m", "share_of_atoms": 0.188, "formation_energy_eV_per_atom": -0.262, "structure_is_from": "the Materials Project"}, {"formula": "Sn", "share_of_atoms": 0.188}], "energy_above_that_mixture_meV_per_atom": 161}, "notes_on_the_results": {"notes": ["No lower state came from starting with parallel or opposed spins."], "on_the_method": {"known_error": "On compounds with a large volume per atom in our tests, it missed measured formation enthalpies by 0.06 eV per atom and volumes by 1.7% on average. Its competing phases and elements may have used any of our builds. Put on one zero, their energies agreed within 0.13 meV per atom in nine of ten, but about one magnetic run in fifty ended in another state."}}, "run_times": {"relaxation_and_ground_state": ["The learned potential PET-MAD, first guess at the structure, which DFT may not use (4 atoms): 12 s on 4 vCPUs (AMD EPYC).", "Our DFT code, r²SCAN+rVV10 single point, 10 runs: from 5 s (4 atoms, 384 k-points, light settings) to 12 s (8 atoms, 160 k-points, spin-polarised, light settings) on 4 vCPUs (AMD EPYC), summing to 75 s.", "Our DFT code, r²SCAN+rVV10 relaxation (4 atoms, 384 k-points, 5 steps): 11 s on 4 vCPUs (AMD EPYC).", "Our DFT code, r²SCAN+rVV10 relaxation (4 atoms, 2,178 k-points, 6 steps): 11 s on 16 vCPUs (AMD EPYC).", "Our DFT code, r²SCAN+rVV10 single point with band energies (4 atoms, 432 k-points, bands at 201 k-points): 11 s on 4 vCPUs (AMD EPYC).", "Our DFT code, r²SCAN+rVV10 single point with density of states (4 atoms, 1,372 k-points): 12 s on 4 vCPUs (AMD EPYC).", "Our DFT code, r²SCAN+rVV10+SOC single point with density of states (4 atoms, 1,372 k-points): 16 s on 16 vCPUs (AMD EPYC).", "Together these used 15 vCPU-minutes."]}}